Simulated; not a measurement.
{"formula": "ScCu2Zn5", "space_group": "Immm", "property": "Bader charges", "method": {"name": "r²SCAN, with Bader's analysis of the density", "program": "our DFT code", "known_error": "In our tests on over 100 crystals, our DFT code's and VASP's mean charges of an element differed by 0.01 e in the median, and by about 0.3 e at most, in perchlorates, where our DFT code's match a calculation with all the electrons."}, "notes": ["Sites are numbered by element in the order of the structure's list, and are given only where an element's atoms differ by 0.05 e or more.", "A Bader charge is not an oxidation state: in a salt it's usually smaller, and in an alloy it also counts how the atoms share the space.", "Our own script averages the atoms' charges, and gives any maximum of the density on a bond between two like atoms of a non-metal or metalloid to those atoms.", "Electrons between the atoms, as in an electride, count as an atom's unless the density has a maximum there."], "structure": {"cell": {"a": 3.062, "b": 7.851, "c": 9.709}, "sites": [["Sc", "2a", 0, 0, 0], ["Cu", "4j", 0.5, 0, 0.2442], ["Zn", "2d", 0.5, 0, 0.5], ["Zn", "8l", 0, 0.2179, 0.3623]], "relaxed_in": "r²SCAN", "starting_structure": "a calculated one from the Alexandria database"}, "values": {"mean_charges_e": {"Sc": 1.52, "Cu": -0.58, "Zn": -0.07}, "charges_of_unlike_sites_e": {"Zn1": 0.01, "Zn2": -0.09}, "mean_basin_volumes_Å3": {"Sc": 11.7, "Cu": 15.3, "Zn": 14.9}}, "ground_state": {"method": "r²SCAN", "program": "our DFT code", "energy_above_hull_meV_per_atom": 61, "magnetic_order": "none"}, "run_times": {"this_property": ["Our DFT code, r²SCAN single point with Bader charges (8 atoms, 768 k-points): 46 s on 4 vCPUs (AMD EPYC)."]}}